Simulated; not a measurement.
{"formula": "BaSm2NiO5", "space_group": "Immm", "property": "lattice thermal conductivity", "of": {"temperature_K": 300}, "method": {"name": "the phonons' Boltzmann equation with three-phonon, four-phonon and isotope scattering but none by spins, and wave-like tunnelling between branches, on forces from r²SCAN+U", "program": "Our DFT code, phono3py 4.13 and FourPhonon 1.3, with our own scripts for the force constants", "known_error": "In our test of r²SCAN near 300 K on 7 crystals with such strongly damped phonons, it was typically a factor of 1.4 from the measured value, and mostly too low. None of those was a metal or a magnet, or held hydrogen."}, "notes": ["The conductivity is a mean over directions, for the perfect lattice as it is at 0 K, whether or not that survives to this temperature.", "The force constants were fitted to the forces in 66 randomly displaced supercells, with Born charges found by perturbation theory in our DFT code with PBEsol+U, on the crystal as relaxed in that, with a U of 6.2 eV on Ni.", "The strongest bonds set the cubic forces' share, which says little of a loosely held atom.", "The carriers' medians are weighted by the heat that each mode carries, and that of the free path needn't be the product of the other two. These medians follow whichever modes still carry the heat, so more scattering can raise them.", "Branches are counted from the lowest at each wavevector.", "The phonons' mesh has 1,170 wavevectors, and a listed mode's share of the heat is that of all its equivalent wavevectors together. The modes nearest Γ also stand for the longer waves that the mesh misses, so their shares, and those of the lowest frequencies, depend on the mesh. The four-phonon rates are sampled at random, so the lifetime and share of a mode that is scattered mostly that way can be far off.", "Tunnelling between branches is in the conductivity, and is left out of the shares of the heat and of the medians.", "The 4f levels of Sm, which scatter phonons and hold heat in a real crystal, are left out.", "The heat capacity and the diffusivity too are the vibrations' alone.", "Wavevectors q are in the reciprocal axes of the conventional cell.", "Our tests of these vibrations against measurement had no crystal with a partly filled 4f shell in the core.", "The remaining notes are on the crystal's structure and ground state.", "Sm is calculated as trivalent, with its 4f electrons held in the core, so their moment and levels are left out. Its PAW file is pslibrary's, regenerated with an added f projector that was set by agreement with VASP.", "Sm's empty 4f level may really lie below the conduction band, and narrow the gap.", "In our tests on oxides of divalent Mn or Ni, the gap in r²SCAN with a U was mostly too narrow, by up to 1.8 eV.", "r²SCAN+U can choose the wrong magnetic order, or give one to a crystal that really has none."], "caution": "Some of these results are doubtful; see the notes after them.", "values": {"conductivity_W_per_m_K": 2.7, "conductivity_by_axis_W_per_m_K": {"a": 3.8, "b": 2.5, "c": 1.9}, "isotopically_pure_conductivity_W_per_m_K": 2.8, "conductivity_in_100_nm_grains_W_per_m_K": 2.3, "conductivity_by_axis_within_one_100_nm_grain_W_per_m_K": {"a": 3.2, "b": 2.2, "c": 1.6}, "frequency_below_which_heat_is_carried_in_100_nm_grains_cm-1": {"50%": 77, "90%": 295}, "percent_of_heat_by_the_lowest_three_branches_in_100_nm_grains": 48, "lattice_thermal_diffusivity_mm2_per_s": 1.1, "isochoric_heat_capacity_MJ_per_m3_K": 2.44, "heat_carriers": {"median_free_path_nm": 6.8, "median_speed_km_per_s": 2.4, "median_lifetime_ps": 3.0, "percent_of_heat_capacity_that_carries_half_the_heat": 2.5}, "frequency_below_which_heat_is_carried_cm-1": {"50%": 66, "90%": 280}, "percent_of_heat_by_frequency_cm-1": {"0 to 50": 36, "50 to 100": 28, "100 to 150": 13, "150 to 200": 5, "200 to 250": 5, "250 to 300": 5, "300 to 350": 3, "350 to 400": 1, "over 400": 4}, "percent_of_heat_by_branch": {"1": 20, "2": 22, "3": 12, "4": 9, "5": 3, "6": 4, "7 to 27": 30}, "modes_that_carry_the_most_heat": [{"branch": 2, "at": "q = (1/13, 0, 0)", "equivalent_wavevectors": 2, "frequency_cm-1": 23, "speed_km_per_s": 3.4, "lifetime_ps": 62, "percent_of_heat": 3.4}, {"branch": 4, "at": "q = (0, 1/9, 1/5)", "equivalent_wavevectors": 4, "frequency_cm-1": 45, "speed_km_per_s": 5.2, "lifetime_ps": 11, "percent_of_heat": 2.1}, {"branch": 1, "at": "q = (1/13, 0, 0)", "equivalent_wavevectors": 2, "frequency_cm-1": 16, "speed_km_per_s": 2.4, "lifetime_ps": 68, "percent_of_heat": 1.9}, {"branch": 3, "at": "q = (1/13, 0, 0)", "equivalent_wavevectors": 2, "frequency_cm-1": 40, "speed_km_per_s": 5.5, "lifetime_ps": 12, "percent_of_heat": 1.8}, {"branch": 1, "at": "q = (1/13, 1/9, 0)", "equivalent_wavevectors": 4, "frequency_cm-1": 28, "speed_km_per_s": 3.1, "lifetime_ps": 22, "percent_of_heat": 1.6}, {"branch": 4, "at": "q = (1/13, 1/9, 1/5)", "equivalent_wavevectors": 8, "frequency_cm-1": 60, "speed_km_per_s": 4.7, "lifetime_ps": 5.4, "percent_of_heat": 1.6}, {"branch": 2, "at": "q = (1/13, 1/9, 1/5)", "equivalent_wavevectors": 8, "frequency_cm-1": 37, "speed_km_per_s": 3.1, "lifetime_ps": 11, "percent_of_heat": 1.5}, {"branch": 3, "at": "q = (0, 0, 1/5)", "equivalent_wavevectors": 2, "frequency_cm-1": 33, "speed_km_per_s": 5.7, "lifetime_ps": 11, "percent_of_heat": 1.4}], "heat_capacity_weighted_anharmonic_linewidth_percent_of_frequency": 5.2, "cubic_forces_at_classical_thermal_displacements_percent_of_harmonic": 15, "four_phonon_percent_of_heat_carrying_phonons_scattering": 17, "tunnelling_percent_of_conductivity": 15}, "structure": {"cell": {"a": 3.809, "b": 5.869, "c": 11.584}, "sites": [["Ba", "2a", 0, 0, 0], ["Sm", "4j", 0.5, 0, 0.2974], ["Ni", "2c", 0.5, 0.5, 0], ["O", "2d", 0.5, 0, 0.5], ["O", "8l", 0, 0.2409, 0.3538]], "relaxed_in": "r²SCAN+U (U = 2.4 eV on Ni)", "starting_structure": "a measured one from the Crystallography Open Database"}, "ground_state": {"method": "r²SCAN+U", "program": "our DFT code", "energy_above_hull_meV_per_atom": 0, "magnetic_order_without_4f_moments": "antiferromagnetic"}, "notes_on_the_results": {"notes": ["The forces are those of the antiferromagnetic state that was calculated, at 0 K. Its spins then have less symmetry than the crystal, so the fit averages the force constants over their domains, and misses the harmonic forces by 0.6%. Heat that the spins carry is left out, and so is their scattering of phonons. That scattering would lower the lattice's part, above all where the spins are disordered. In our test at 300 K, MnF₂, MnO and MnTe, and NiO and Fe₂O₃ with a U, came out at 0.7 to 1.4 times their measured conductivities, but Cr₂O₃ at 3.4 times.", "The conductivity would be 23% higher without four-phonon scattering, and 2% lower in the relaxation-time approximation.", "Our own correction for the longest sound waves, which phono3py's mesh samples poorly, gives 9% of the conductivity.", "The grains' walls are taken to scatter every phonon. The conductivity in grains includes 0.41 W/(m K) of tunnelling, which was calculated again with the walls' scattering added to the modes' widths. The values by axis within one grain include tunnelling.", "Tunnelling isn't calculated again for the mean values without four-phonon scattering and with one isotope of each element, but is held at 0.40 W/(m K).", "By the fitted force constants, the lowest optical mode at Γ is 35 cm⁻¹, moving the atoms mostly along a, with 76% of its kinetic energy on Ba and 18% on Sm; and the lowest mode of the waves that double the cell, at the zone-boundary point q = (0, 0, 1), is 29 cm⁻¹, moving the atoms mostly along a, with 99% of its kinetic energy on Ba. Under 40 cm⁻¹ the fit can be off by tens of cm⁻¹, and can hide a weak instability. A mode can be low because its atoms are heavy, so these shares needn't show which atom is held most loosely.", "At 300 K its phonons are strongly damped. Heat then also shifts their frequencies, which is left out, and can change the value by a third or more.", "A separate calculation of its harmonic spectrum, by frozen waves, found no imaginary mode at its own wavevectors."]}, "run_times": {"this_property": ["Drawing of randomly displaced supercells: 2 s on 4 vCPUs (Intel Xeon).", "Our DFT code, r²SCAN+U single point, 70 runs (spin-polarised): from 11 s (54 atoms, 4 k-points) to 57 s (90 atoms, 2×2×2 k-mesh) on 16 vCPUs (AMD EPYC), summing to 27 min.", "Our DFT code, PBEsol+U single point (18 atoms, 32 k-points, spin-polarised): 18 s on 4 vCPUs (AMD EPYC).", "Our DFT code, PBEsol+U single point (18 atoms, 160 k-points, spin-polarised): 18 s on 16 vCPUs (AMD EPYC).", "Our DFT code, PBEsol+U relaxation (18 atoms, 32 k-points, spin-polarised, 7 steps): 37 s on 16 vCPUs (AMD EPYC).", "Our DFT code, PBEsol+U single point with band energies, 3 runs (18 atoms, 160 k-points, spin-polarised): from 13 s (bands at 27 k-points) to 24 s (bands at 69 k-points) on 16 vCPUs (AMD EPYC), summing to 57 s.", "Our DFT code, PBEsol+U DFPT permittivity and Born charges with their ground state (18 atoms, 63 k-points, 192-point k-mesh for the field's response in a reduced basis, spin-polarised): 3.9 min on 16 vCPUs (AMD EPYC).", "phono3py and FourPhonon, phonon Boltzmann transport with three-phonon scattering and randomly sampled four-phonon processes, after a fit of force constants to given forces (9 atoms, 1,170 three-phonon q-points): 4.8 min on 16 vCPUs (AMD EPYC).", "Together these used 10 vCPU-hours."]}}